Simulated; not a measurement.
{"formula": "C8H16BaN4O9S2", "space_group": "P-1", "property": "relaxed structure and formation energy", "method": {"name": "r²SCAN+rVV10", "program": "dft", "known_error": "On molecular and organic crystals with hydrogen in our tests, none with a Hubbard U, it put 14 formation energies 0.1 eV per atom below their measured enthalpies, and made volumes 5% too small, on average. Its competing phases and elements may have used any of our builds. Put on one zero, their energies agreed within 0.13 meV per atom in nine of ten, but about one magnetic run in fifty ended in another state."}, "notes": ["DFT took every step of the relaxation. No distortion of lower symmetry was looked for, except any that an order of spins or orbitals brings, so the crystal may be unstable against one.", "The hull is built from a list of measured and predicted phases of these elements, in the same method. Most of those were relaxed by a learned potential and then loosely by DFT, which in a few left the potential's cell as it was.", "The formation energy leaves out zero-point energy, which matters with so much hydrogen, and in our tests those of compounds rich in N–H bonds lay 0.06 to 0.19 eV per atom below their measured enthalpies.", "An organic compound can lie far above the hull and still keep, since its bonds change only over high barriers.", "The groups are judged by their atoms' distances, and leave out bonds to metals.", "A label such as C1 counts that element's sites, in the structure's order.", "The formation energy is relative to bcc Ba, graphite, O₂ molecules, N₂ molecules, H₂ molecules and orthorhombic S₈.", "Our list of phases has no other structure of this formula, so none was compared.", "The gap in r²SCAN+rVV10 is typically 20 to 30% too narrow, by our tests."], "caution": "Some of these results are doubtful; see the notes after them.", "structure": {"cell": {"a": 8.973, "b": 9.438, "c": 10.09, "alpha": 102.54, "beta": 98.87, "gamma": 104.69}, "sites": [["Ba", "2i", 0.1981, 0.006, 0.1336], ["C", "2i", 0.1773, 0.7171, 0.3359], ["C", "2i", 0.1994, 0.0485, 0.7829], ["C", "2i", 0.219, 0.6231, 0.5398], ["C", "2i", 0.229, 0.118, 0.5672], ["C", "2i", 0.2915, 0.6579, 0.2868], ["C", "2i", 0.3305, -0.0043, 0.7817], ["C", "2i", 0.3686, 0.5796, 0.3619], ["C", "2i", 0.4118, 0.0032, 0.6751], ["O", "2i", 0.0459, 0.2421, 0.107], ["O", "2i", 0.1384, 0.4627, 0.9617], ["O", "2i", 0.0947, 0.7832, 0.2716], ["O", "2i", 0.1173, 0.0497, 0.8735], ["O", "2i", 0.308, 0.7775, 0.0131], ["O", "2i", 0.3884, 0.3853, 0.8734], ["O", "2i", 0.4302, 0.2554, 0.0979], ["O", "2i", 0.4683, 0.0414, 0.3348], ["O", "2i", 0.471, 0.5179, 0.3238], ["N", "2i", 0.1496, 0.7006, 0.464], ["N", "2i", 0.1577, 0.1134, 0.6756], ["N", "2i", 0.3301, 0.5688, 0.488], ["N", "2i", 0.3544, 0.0641, 0.5704], ["H", "2i", 0.0065, 0.7216, 0.8208], ["H", "2i", 0.0519, 0.4013, 0.8834], ["H", "2i", 0.0901, 0.3302, 0.0734], ["H", "2i", 0.0587, 0.1505, 0.6768], ["H", "2i", 0.0569, 0.7327, 0.4956], ["H", "2i", 0.2332, 0.4485, 0.9304], ["H", "2i", 0.2298, 0.6774, 0.9829], ["H", "2i", 0.3195, 0.6722, 0.1896], ["H", "2i", 0.3088, 0.3039, 0.8027], ["H", "2i", 0.3662, 0.9424, 0.8604], ["H", "2i", 0.391, 0.5177, 0.5484], ["H", "2i", 0.4121, 0.3039, 0.0229], ["H", "2i", 0.4078, 0.0625, 0.4857], ["H", "2i", 0.4544, 0.4325, 0.8153], ["H", "2i", 0.3911, 0.7658, -0.0368], ["H", "2i", 0.4566, 0.3367, 0.1837], ["S", "2i", 0.1708, 0.5944, 0.6876], ["S", "2i", 0.1664, 0.194, 0.4405]], "relaxed_in": "r²SCAN+rVV10", "before_relaxation": {"source": "a measured one from the Crystallography Open Database", "space_group": "P-1", "cell": {"a": 9.134, "b": 9.853, "c": 10.02, "alpha": 103.67, "beta": 99.49, "gamma": 101.68}, "sites": [["Ba", "2i", 0.1932, 0.002, 0.1392], ["C", "2i", 0.1849, 0.7271, 0.347], ["C", "2i", 0.2052, 0.0606, 0.7873], ["C", "2i", 0.2178, 0.6268, 0.5453], ["C", "2i", 0.2299, 0.1226, 0.5709], ["C", "2i", 0.2964, 0.6683, 0.2968], ["C", "2i", 0.3381, 0.0106, 0.7874], ["C", "2i", 0.3725, 0.589, 0.3698], ["C", "2i", 0.4153, 0.0137, 0.6805], ["O", "2i", 0.0258, 0.2185, 0.1107], ["O", "2i", 0.0925, 0.4105, 0.9529], ["O", "2i", 0.1078, 0.8, 0.287], ["O", "2i", 0.1247, 0.0612, 0.8783], ["O", "2i", 0.3347, 0.7961, 0.0108], ["O", "2i", 0.3881, 0.4062, 0.8954], ["O", "2i", 0.3938, 0.2503, 0.1227], ["O", "2i", 0.4649, 0.0292, 0.3298], ["O", "2i", 0.4757, 0.5302, 0.3331], ["N", "2i", 0.1518, 0.7055, 0.4717], ["N", "2i", 0.158, 0.1151, 0.6764], ["N", "2i", 0.3288, 0.5735, 0.4936], ["N", "2i", 0.3562, 0.071, 0.5745], ["H", "2i", 0.014, 0.74, 0.811], ["H", "2i", 0.033, 0.347, 0.864], ["H", "2i", 0.06, 0.299, 0.075], ["H", "2i", 0.0765, 0.1463, 0.6752], ["H", "2i", 0.0845, 0.745, 0.5045], ["H", "2i", 0.196, 0.432, 0.94], ["H", "2i", 0.288, 0.748, 0.914], ["H", "2i", 0.3212, 0.6814, 0.2136], ["H", "2i", 0.336, 0.307, 0.853], ["H", "2i", 0.3748, 0.9747, 0.8606], ["H", "2i", 0.376, 0.5265, 0.5406], ["H", "2i", 0.382, 0.318, 0.069], ["H", "2i", 0.4033, 0.0735, 0.5072], ["H", "2i", 0.42, 0.441, 0.821], ["H", "2i", 0.436, 0.781, 0.021], ["H", "2i", 0.44, 0.311, 0.216], ["S", "2i", 0.1629, 0.5922, 0.6884], ["S", "2i", 0.166, 0.1951, 0.4432]]}}, "values": {"formation_energy_eV_per_atom": -0.785, "energy_above_hull_meV_per_atom": 99, "cohesive_energy_eV_per_atom": 4.59, "band_gap_eV": 3.2, "gap_is_direct": false, "least_direct_gap_eV": 3.24, "density_g_per_cm3": 2.17, "volume_Å3_per_atom": 9.84, "magnetic_order": "none", "covalent_groups_of_non_metals_per_formula_unit": {"C4H3N2O2S": 2, "H2O": 5}, "dimensions_of_bonding": 2, "is_polar": false, "nearest_neighbours_Å": {"O–H": 0.97, "N–H": 1.03, "C–H": 1.08, "C–O": 1.26, "C–N": 1.35, "C–S": 1.67, "Ba–O": 2.72}, "neighbours": {"Ba": "8 O at 2.72 to 3.08 Å and 1 S at 3.31 Å", "C1, C2, C7 and C8": "1 O at 1.26 to 1.27 Å, 1 N at 1.39 to 1.40 Å and 1 C at 1.39 Å", "C3 and C4": "2 N at 1.35 Å (116° apart) and 1 S at 1.67 to 1.69 Å", "C5 and C6": "1 H at 1.08 Å and 2 C at 1.39 Å (C–C–C 120 to 121°)", "O1": "2 H at 0.97 and 0.98 Å (106° apart) and 2 Ba at 2.93 and 3.08 Å (Ba–O–Ba 85°)", "O2 and O6": "2 H at 0.97 to 0.99 Å (101 to 104° apart)", "O3 and O8": "1 C at 1.26 to 1.27 Å and 1 Ba at 2.81 Å", "O4": "1 C at 1.26 Å and 2 Ba at 2.73 and 2.76 Å", "O5 and O7": "2 H at 0.97 to 0.98 Å (104 to 105° apart) and 1 Ba at 2.72 to 2.85 Å", "O9": "1 C at 1.27 Å", "N1, N2, N3 and N4": "1 H at 1.03 to 1.04 Å and 2 C at 1.35 to 1.40 Å (C–N–C 124 to 125°)", "H1": "1 O at 0.97 Å, facing 1 S at 2.50 Å (O–H···S 163°)", "H2": "1 O at 0.97 Å, facing 1 O at 2.06 Å (O–H···O 161°)", "H3, H6, H7, H12, H15 and H16": "1 O at 0.97 to 0.98 Å, facing 1 O at 1.77 to 1.93 Å (O–H···O 159 to 175°)", "H4 and H11": "1 N at 1.03 to 1.04 Å, facing 1 O at 1.75 to 1.79 Å (N–H···O 164°)", "H5": "1 N at 1.03 Å, facing 1 S at 2.41 Å (N–H···S 178°)", "H8 and H10": "1 C at 1.08 Å", "H9": "1 O at 0.97 Å, facing 1 N at 1.99 Å (O–H···N 170°)", "H13": "1 N at 1.04 Å, facing 1 O at 1.68 Å (N–H···O 171°)", "H14": "1 O at 0.99 Å, facing 1 O at 1.75 Å (O–H···O 164°)", "S1": "1 C at 1.67 Å", "S2": "1 C at 1.69 Å and 1 Ba at 3.31 Å"}, "shortest_distances_of_other_pairs_Å": {"Ba–C": 3.65}, "lowest_mixture_of_other_formulas": [{"formula": "(NH4)2CO3·H2O", "space_group": "Pnma", "share_of_atoms": 0.212, "formation_energy_eV_per_atom": -0.855, "structure_is_from": "OQMD"}, {"formula": "(NH4)2SO4", "space_group": "Pna2_1", "share_of_atoms": 0.188, "formation_energy_eV_per_atom": -0.92, "structure_is_from": "the Materials Project"}, {"formula": "C", "share_of_atoms": 0.175}, {"formula": "BaSO4", "space_group": "Pnma", "share_of_atoms": 0.15, "formation_energy_eV_per_atom": -2.515, "structure_is_from": "the Materials Project"}, {"formula": "(NH4)2S", "space_group": "Fm-3m", "share_of_atoms": 0.138, "formation_energy_eV_per_atom": -0.377, "structure_is_from": "OQMD"}, {"formula": "NH4CH2O2N", "space_group": "Ibam", "share_of_atoms": 0.138, "formation_energy_eV_per_atom": -0.731, "structure_is_from": "the Materials Project"}], "energy_above_that_mixture_meV_per_atom": 99}, "measured": ["The calculation began from the structure of COD 1529219 (Golovnev and Molokeev, Journal of Structural Chemistry, 2014, doi:10.1134/S0022476614050114)."], "notes_on_the_results": {"notes": ["The crystal's relaxation moved far from the starting structure.", "Its volume ends 6% smaller than in the measured structure from which it began. The calculation leaves out thermal and zero-point expansion.", "Through its 8 O and 1 S, Ba shares a face with 1 Ba. That count leaves out C and N.", "The strongest bonds, judged by their lengths, form layers and separate H₂O groups, and the shortest contact between those is O–H at 1.75 Å. Between atoms other than H it is O–O at 2.71 Å.", "Started from a learned potential's guess instead, DFT ends with 38 of the 80 atoms over 0.15 Å from the places that are given, by up to 1.96 Å for H, in a cell that is strained by up to 11%. That is 91 meV higher for all 80 atoms together, though on another k-mesh.", "No moments survive from a start with parallel spins.", "The band gap is indirect, from the zone-boundary point k = (0, 0, 0.5) to Γ. The least direct gap lies at Γ. Here k is in the reciprocal axes of the conventional cell."]}, "run_times": {"relaxation_and_ground_state": ["The learned potential PET-MAD, first guess at the structure, which DFT may not use (80 atoms): 2.6 min on 4 vCPUs (AMD EPYC).", "r²SCAN+rVV10 single point, 2 runs (80 atoms, 18 k-points, spin-polarised): 22 to 24 s each on 16 vCPUs.", "r²SCAN+rVV10 relaxation, 6 runs (80 atoms): from 12 s (8 k-points, 2 steps) to 47 s (18 k-points, 11 steps) on 16 vCPUs (AMD EPYC), summing to 3.4 min.", "r²SCAN+rVV10 single point with band energies, 2 runs (80 atoms, 18 k-points): 19 s (bands at 15 k-points) and 58 s (bands at 69 k-points) on 16 vCPUs (AMD EPYC).", "Together these used 97 vCPU-minutes."]}}